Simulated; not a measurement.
{"formula": "Tl2SnCl6", "space_group": "Fm-3m", "property": "refractive index and optical absorption", "method": {"name": "r²SCAN+rVV10 by independent particles, moved to HSE06's gap, without excitons, local fields, phonons or spin–orbit coupling", "program": "dft", "known_error": "In our tests on 54 crystals with direct gaps over 1.2 eV, it missed the refractive index measured below the gap by 3% on average, while Abbe numbers were about a quarter too high, and absorption near the edge was often only half the measured."}, "notes": ["If p, d or f levels of Tl form a band edge, spin–orbit coupling mixes them, which can brighten a weak or forbidden transition, though not one that parity forbids.", "The onsets share the error of HSE06's gap. In our tests on 150 semiconductors to which it gave 1 to 4 eV, HSE06 missed the measured gap by 0.3 eV on average, and was up to about 1 eV too narrow in ionic ones.", "In our tests on five halides of Tl or Pb, HSE06's gap with the coupling was 0.4 to 1.0 eV narrower than the measured one.", "The remaining notes are on the crystal's structure and ground state.", "Without spin–orbit coupling, the gap in r²SCAN+rVV10 of a halide of Tl or Pb is typically about 10% too narrow."], "structure": {"cell": {"a": 9.87}, "sites": [["Tl", "8c", 0.25, 0.25, 0.25], ["Sn", "4a", 0, 0, 0], ["Cl", "24e", 0.247, 0, 0]], "relaxed_in": "r²SCAN+rVV10", "starting_structure": "a measured one from the Crystallography Open Database"}, "values": {"refractive_index_at_long_wavelengths": 1.97, "electronic_permittivity": 3.88, "refractive_index_at_589_nm": 2.02, "abbe_number": 28, "onset_of_direct_absorption_at_1_per_μm_eV": 4.37, "onset_above_band_gap_eV": 0.9, "onset_of_direct_absorption_at_10_per_μm_eV": 4.92, "direct_absorption_at_589_nm_per_μm": 0, "efficiency_of_an_ideal_solar_cell_0.5_μm_thick_by_direct_absorption_percent": 0.0}, "measured": ["The measured refractive index is 1.886, on a powder (Swanson et al., NBS Circular 539, 1956).", "An index that is measured with visible or near-infrared light lies above its long-wavelength limit, and the more so the nearer the light is to the gap."], "ground_state": {"method": "r²SCAN+rVV10", "program": "dft", "energy_above_hull_meV_per_atom": 0, "magnetic_order": "none"}, "notes_on_the_results": {"notes": ["Every transition is moved up by 0.85 eV, which makes the least direct gap 3.69 eV, as in HSE06. The band gap in HSE06 is 3.46 eV, and without phonons nothing is absorbed between the two.", "The transition across r²SCAN+rVV10's least direct gap, at Γ, is forbidden or nearly so: its Kane energy 2|p|²/m is under 0.01 eV. The first transition at that point whose mean Kane energy is 1 eV or more lies 0.69 eV higher.", "Direct absorption that is under 1 per μm, but can still matter in a thick piece, begins at the least direct gap of 3.69 eV.", "Up to 11 eV, the mean ε₂, smoothed, has peaks of 1.3 at 5.1 eV and 8.4 at 7.8 eV."]}, "run_times": {"this_property": ["HSE06 single point (9 atoms, 4×4×4 k-mesh): 14 s on 16 vCPUs (AMD EPYC).", "r²SCAN+rVV10 single point with independent-particle optics, 2 runs (9 atoms, 4×4×4 k-mesh): 12 s (1 k-point for the optics, 20 empty bands) and 50 s (44 empty bands) on 4 vCPUs (AMD EPYC).", "Together these used 7.9 vCPU-minutes."]}}